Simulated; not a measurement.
{"formula": "Ca3Ir2Ge4", "space_group": "C2/m", "property": "plasma frequency and Fermi velocity", "method": {"name": "r²SCAN", "program": "The DFT code and BoltzTraP2 26.3.1", "known_error": "In our tests on 28 metals, its plasma frequencies missed the measured ones by 13% in the median and were mostly too high, most of all in the magnets Fe and FeSn, at 1.7 and 2.6 times the measured."}, "notes": ["BoltzTraP2 interpolated the bands from 349 irreducible k-points. The sums over the Fermi surface are at 300 K, without spin–orbit coupling. The plasma frequency is Drude's, unscreened. All electrons are taken to have one mean free path λ, which isn't calculated. Correlations that make electrons heavier are left out."], "values": {"plasma_frequency_eV": 3.02, "rms_fermi_velocity_1e5_m_per_s": 4.07, "resistivity_times_mean_free_path_1e-16_ohm_m2": 23.1, "lowest_plasma_frequency_eV": 2.42, "highest_plasma_frequency_eV": 3.37, "resistivity_times_mean_free_path_along_best_axis_1e-16_ohm_m2": 19.5, "resistivity_times_mean_free_path_along_worst_axis_1e-16_ohm_m2": 32.9}, "structure": {"cell": {"a": 11.016, "b": 4.316, "c": 8.19, "beta": 107.26}, "sites": [["Ca", "2a", 0, 0, 0], ["Ca", "4i", 0.3867, 0, 0.3053], ["Ir", "4i", 0.3094, 0, 0.6384], ["Ge", "4i", 0.1035, 0, 0.4066], ["Ge", "4i", 0.2783, 0, 0.9201]], "relaxed_in": "r²SCAN", "starting_structure": "a calculated one from the Alexandria database"}, "ground_state": {"method": "r²SCAN", "program": "dft", "energy_above_hull_meV_per_atom": 30, "magnetic_order": "none"}, "notes_on_the_results": {"notes": ["The plasma frequency is 3.37 eV at 13° from a, 3.19 along b and 2.42 at 13° from the normal to the ab plane, with a root mean square of 3.02. On their own k-mesh, these sums have 0.44 states per eV and atom at the Fermi level.", "The resistivity times λ is 19.5 × 10⁻¹⁶ Ω m² at 10° from a, 20.8 along b and 32.9 at 10° from the normal to the ab plane, with a harmonic mean of 23.1."]}, "run_times": {"this_property": ["r²SCAN single point with band energies, 3 runs (9 atoms, 240 k-points): from 12 s (bands at 134 k-points) to 19 s (bands at 320 k-points) on 16 vCPUs (AMD EPYC), summing to 46 s.", "BoltzTraP2, band interpolation and Boltzmann transport, 2 runs (9 atoms, 4 bands): 3 s (134 irreducible k-points) and 3 s (349 irreducible k-points) on 4 vCPUs (AMD EPYC).", "Together these used 13 vCPU-minutes."]}}